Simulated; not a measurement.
{"material": "monolayer GeS on Ti₂CCl₂", "family": "contacts to monolayer semiconductors", "design": {"channel": "GeS", "contact": "Ti2CCl2", "face": null}, "system": "monolayer GeS on Ti₂CCl₂", "channel": "GeS", "contact": "Ti₂CCl₂", "contact_structure": "chlorine-ended MXene", "contact_face": "(0001)", "method": "One unstrained sheet on a slab of the contact, relaxed in r²SCAN+rVV10 by our DFT code, with 0.1 eV of Gaussian smearing, from a structure that the learned potential PET-MAD had chosen and relaxed. The free sheet's HSE06 band edges, with spin–orbit shifts from r²SCAN in VASP, are placed by the electrostatic potential at the sheet's innermost atoms. The values are the cells' weighted mean.", "check_against_measurements": {"summary": "Against published spectra of 18 monolayers on clean conductors (such as those of Bruix et al.), hole barriers were 0.20 eV off (root mean square, and 0.64 at worst), and the change from one channel to another 0.13 eV off, while three monolayer transistors' electron barriers (Xing et al. and Liu et al.) were 0.16 to 0.63 eV under the calculated ones. The change from one contact to another is much less sure: in those spectra it was 0.23 eV off, no better than predicting no change (0.20), and in devices, mostly of thicker flakes that were calculated as one sheet, it was 0.34 eV off against 0.42, a gain that rests on one laboratory's series, with only 5 of 14 large calculated changes measured at half their size or more. One more measured contact gave no result, as its relaxation didn't settle. A later comparison, with one spectrum each of MoSSe, WSSe, PtTe₂, phosphorene, arsenene and PbI₂ (such as that of Sakano et al.), was worse: their hole barriers were 0.38 eV off (0.73 for phosphorene), and a change of channel 0.41 eV, against 0.73 for predicting none. Beyond those, only the dichalcogenides of Mo and W, PtSe₂, InSe and GaSe were compared. The other properties, the metallic compounds and most of the other contacts weren't.", "properties": {"electron barrier": {"bar": "missed, with an error of 0.23 eV in a change of contact in spectra, against 0.20 for predicting no change, though it met the bar in devices and, over all the spectra, for a change of channel", "least_change_taken_as_resolved": "0.45 eV"}, "hole barrier": {"bar": "missed, with an error of 0.23 eV in a change of contact in spectra, against 0.20 for predicting no change, though it met the bar in devices and, over all the spectra, for a change of channel", "least_change_taken_as_resolved": "0.45 eV"}}, "failed": {"a barrier's change between two contacts, against spectra": "an error in a change of 0.23 eV, against a bar of 0.40 and 0.20 for predicting no change, though it beat that against devices"}}, "limits": "This is an ideal, clean and static contact to an undoped sheet, unlike a metal that is evaporated straight onto one. The free sheet's edges are moved rigidly, which leaves out the contact's screening of the gap and the mixing of their states. Barriers read from transistors can be far lower. Only pure Fe, Co and Ni have spin, and no charge density wave is looked for, though a contact's free top layer can relax into one. The sheet can shift one thin slab's work function by up to about 0.3 eV.", "definitions": "The electron barrier is the sheet's conduction edge less the Fermi level, and the hole barrier the Fermi level less its valence edge. The spacing is between the two facing planes of atoms. The work of separation parts the two without letting either relax.", "free_sheet": {"structure": "puckered", "lattice_A": [3.532, 4.607], "ionisation_energy_eV": 5.555, "electron_affinity_eV": 3.155}, "values": {"electron_barrier_eV": 1.56, "hole_barrier_eV": 0.839, "work_function_of_slab_underside_eV": 4.625, "vacuum_level_change_on_adding_sheet_eV": 0.105, "rigid_work_of_separation_J_per_m2": 0.276, "spacing_between_outer_planes_A": 3.197}, "cells": [{"contact_thickness": "2 layers", "contact_strains": [0.0247, -0.0143], "area_A2": 81.37, "weight": 0.441, "values": {"electron_barrier_eV": 1.591, "hole_barrier_eV": 0.809, "work_function_of_slab_underside_eV": 4.656, "vacuum_level_change_on_adding_sheet_eV": 0.105, "rigid_work_of_separation_J_per_m2": 0.274, "spacing_between_outer_planes_A": 3.194}, "largest_force_eV_per_A": 0.011, "structure_from_learned_potential": {"cell_A": [[-7.065, 4.607, 0.0], [-3.532, -9.213, 0.0], [0.0, 0.0, 34.206]], "symbols": ["Ge", "Ge", "S", "S", "Ge", "Ge", "S", "S", "Ge", "Ge", "S", "S", "Ge", "Ge", "S", "S", "Ge", "Ge", "S", "S", "Cl", "Cl", "Cl", "Cl", "Cl", "Cl", "Cl", "Cl", "Cl", "Ti", "Ti", "Ti", "Ti", "Ti", "Ti", "Ti", "Ti", "Ti", "C", "C", "C", "C", "C", "C", "C", "C", "C", "Ti", "Ti", "Ti", "Ti", "Ti", "Ti", "Ti", "Ti", "Ti", "Cl", "Cl", "Cl", "Cl", "Cl", "Cl", "Cl", "Cl", "Cl", "Cl", "Cl", "Cl", "Cl", "Cl", "Cl", "Cl", "Cl", "Cl", "Ti", "Ti", "Ti", "Ti", "Ti", "Ti", "Ti", "Ti", "Ti", "C", "C", "C", "C", "C", "C", "C", "C", "C", "Ti", "Ti", "Ti", "Ti", "Ti", "Ti", "Ti", "Ti", "Ti", "Cl", "Cl", "Cl", "Cl", "Cl", "Cl", "Cl", "Cl", "Cl"], "positions_A": [[-12.255, -5.16, 24.593], [-10.494, -2.851, 27.196], [-12.258, -4.467, 26.895], [-10.492, -2.176, 24.887], [-12.262, -0.563, 24.579], [-10.495, 1.752, 27.192], [-12.259, 0.138, 26.879], [-10.491, 2.436, 24.886], [-8.727, -5.169, 24.59], [-6.958, -2.852, 27.189], [-8.725, -4.465, 26.889], [-6.957, -2.168, 24.882], [-8.724, -0.551, 24.588], [-6.962, 1.751, 27.206], [-8.726, 0.137, 26.892], [-6.961, 2.432, 24.899], [-5.188, -0.544, 24.595], [-3.428, 1.754, 27.204], [-5.192, 0.138, 26.9], [-3.43, 2.426, 24.894], [-2.386, -6.121, 21.281], [-5.524, -6.632, 21.288], [-1.21, -3.042, 21.288], [-4.346, -3.553, 21.283], [-7.482, -4.068, 21.282], [-0.028, 0.026, 21.286], [-3.175, -0.486, 21.284], [-6.316, -1.001, 21.28], [-5.134, 2.072, 21.291], [-7.736, -2.205, 19.619], [-3.811, -7.324, 19.622], [-6.56, 0.87, 19.624], [-2.632, -4.248, 19.623], [-5.771, -4.761, 19.624], [-8.911, -5.274, 19.625], [-1.455, -1.179, 19.624], [-4.596, -1.692, 19.62], [-3.42, 1.381, 19.624], [-7.993, -0.328, 18.519], [-4.067, -5.447, 18.52], [-6.817, 2.744, 18.522], [-2.891, -2.374, 18.519], [-6.03, -2.888, 18.517], [-9.172, -3.401, 18.519], [-1.716, 0.696, 18.521], [-4.855, 0.185, 18.52], [-7.208, -5.958, 18.522], [-2.367, -6.127, 17.411], [-5.507, -6.639, 17.412], [-1.189, -3.055, 17.412], [-4.328, -3.568, 17.41], [-7.469, -4.081, 17.41], [-0.012, 0.015, 17.411], [-3.152, -0.496, 17.411], [-6.292, -1.008, 17.41], [-5.114, 2.063, 17.412], [-7.719, -2.218, 15.755], [-3.794, -7.337, 15.755], [-6.542, 0.853, 15.755], [-2.617, -4.266, 15.755], [-5.757, -4.777, 15.755], [-8.897, -5.289, 15.755], [-1.439, -1.194, 15.755], [-4.579, -1.706, 15.755], [-3.402, 1.365, 15.755], [-2.355, -6.142, 12.538], [-5.495, -6.654, 12.538], [-1.178, -3.071, 12.538], [-4.318, -3.583, 12.538], [-7.458, -4.095, 12.538], [0.0, 0.0, 12.538], [-3.14, -0.512, 12.538], [-6.28, -1.024, 12.538], [-5.102, 2.047, 12.538], [-7.719, -2.218, 10.876], [-3.794, -7.337, 10.876], [-6.542, 0.853, 10.876], [-2.617, -4.266, 10.876], [-5.757, -4.777, 10.876], [-8.897, -5.289, 10.876], [-1.439, -1.194, 10.876], [-4.579, -1.706, 10.876], [-3.402, 1.365, 10.876], [-7.981, -0.341, 9.769], [-4.056, -5.46, 9.769], [-6.803, 2.73, 9.769], [-2.878, -2.389, 9.769], [-6.018, -2.9, 9.769], [-9.158, -3.412, 9.769], [-1.701, 0.682, 9.769], [-4.841, 0.171, 9.769], [-7.196, -5.972, 9.769], [-2.355, -6.142, 8.661], [-5.495, -6.654, 8.661], [-1.178, -3.071, 8.661], [-4.318, -3.583, 8.661], [-7.458, -4.095, 8.661], [0.0, 0.0, 8.661], [-3.14, -0.512, 8.661], [-6.28, -1.024, 8.661], [-5.102, 2.047, 8.661], [-7.719, -2.218, 7.0], [-3.794, -7.337, 7.0], [-6.542, 0.853, 7.0], [-2.617, -4.266, 7.0], [-5.757, -4.777, 7.0], [-8.897, -5.289, 7.0], [-1.439, -1.194, 7.0], [-4.579, -1.706, 7.0], [-3.402, 1.365, 7.0]]}, "structure_after_dft": {"cell_A": [[-7.065, 4.607, 0.0], [-3.532, -9.213, 0.0], [0.0, 0.0, 34.206]], "symbols": ["Ge", "Ge", "S", "S", "Ge", "Ge", "S", "S", "Ge", "Ge", "S", "S", "Ge", "Ge", "S", "S", "Ge", "Ge", "S", "S", "Cl", "Cl", "Cl", "Cl", "Cl", "Cl", "Cl", "Cl", "Cl", "Ti", "Ti", "Ti", "Ti", "Ti", "Ti", "Ti", "Ti", "Ti", "C", "C", "C", "C", "C", "C", "C", "C", "C", "Ti", "Ti", "Ti", "Ti", "Ti", "Ti", "Ti", "Ti", "Ti", "Cl", "Cl", "Cl", "Cl", "Cl", "Cl", "Cl", "Cl", "Cl", "Cl", "Cl", "Cl", "Cl", "Cl", "Cl", "Cl", "Cl", "Cl", "Ti", "Ti", "Ti", "Ti", "Ti", "Ti", "Ti", "Ti", "Ti", "C", "C", "C", "C", "C", "C", "C", "C", "C", "Ti", "Ti", "Ti", "Ti", "Ti", "Ti", "Ti", "Ti", "Ti", "Cl", "Cl", "Cl", "Cl", "Cl", "Cl", "Cl", "Cl", "Cl"], "positions_A": [[-12.247, -5.153, 24.437], [-10.486, -2.849, 27.0], [-12.251, -4.47, 26.744], [-10.49, -2.169, 24.686], [-12.264, -0.557, 24.417], [-10.491, 1.754, 26.998], [-12.257, 0.142, 26.72], [-10.486, 2.443, 24.688], [-8.725, -5.171, 24.422], [-6.957, -2.847, 26.989], [-8.721, -4.464, 26.722], [-6.954, -2.158, 24.678], [-8.724, -0.536, 24.428], [-6.957, 1.748, 27.016], [-8.725, 0.136, 26.738], [-6.957, 2.427, 24.703], [-5.181, -0.53, 24.438], [-3.421, 1.751, 27.016], [-5.188, 0.132, 26.751], [-3.426, 2.424, 24.702], [-2.385, -6.121, 21.226], [-5.521, -6.631, 21.236], [-1.208, -3.042, 21.24], [-4.344, -3.553, 21.233], [-7.479, -4.065, 21.232], [-0.025, 0.028, 21.235], [-3.174, -0.485, 21.232], [-6.316, -0.999, 21.226], [-5.131, 2.074, 21.243], [-7.737, -2.205, 19.563], [-3.813, -7.323, 19.566], [-6.561, 0.872, 19.57], [-2.634, -4.247, 19.568], [-5.772, -4.76, 19.569], [-8.913, -5.274, 19.57], [-1.457, -1.18, 19.57], [-4.597, -1.692, 19.566], [-3.421, 1.381, 19.569], [-7.995, -0.327, 18.484], [-4.069, -5.446, 18.484], [-6.817, 2.744, 18.486], [-2.892, -2.374, 18.484], [-6.032, -2.888, 18.482], [-9.173, -3.401, 18.483], [-1.716, 0.695, 18.485], [-4.856, 0.185, 18.486], [-7.209, -5.958, 18.486], [-2.365, -6.13, 17.4], [-5.506, -6.643, 17.401], [-1.188, -3.06, 17.401], [-4.327, -3.572, 17.4], [-7.468, -4.085, 17.4], [-0.01, 0.01, 17.401], [-3.151, -0.5, 17.401], [-6.29, -1.011, 17.4], [-5.113, 2.059, 17.402], [-7.719, -2.218, 15.736], [-3.794, -7.337, 15.736], [-6.542, 0.853, 15.736], [-2.617, -4.266, 15.736], [-5.757, -4.777, 15.736], [-8.897, -5.289, 15.736], [-1.439, -1.194, 15.736], [-4.579, -1.706, 15.736], [-3.402, 1.365, 15.736], [-2.355, -6.142, 12.63], [-5.495, -6.654, 12.63], [-1.178, -3.071, 12.63], [-4.318, -3.583, 12.63], [-7.458, -4.095, 12.63], [0.0, 0.0, 12.63], [-3.14, -0.512, 12.63], [-6.28, -1.024, 12.63], [-5.102, 2.047, 12.63], [-7.719, -2.218, 10.965], [-3.794, -7.337, 10.965], [-6.542, 0.853, 10.965], [-2.617, -4.266, 10.965], [-5.757, -4.777, 10.965], [-8.897, -5.289, 10.965], [-1.439, -1.194, 10.965], [-4.579, -1.706, 10.965], [-3.402, 1.365, 10.965], [-7.981, -0.341, 9.881], [-4.056, -5.46, 9.881], [-6.803, 2.73, 9.881], [-2.878, -2.389, 9.881], [-6.018, -2.9, 9.881], [-9.158, -3.412, 9.881], [-1.701, 0.682, 9.881], [-4.841, 0.171, 9.881], [-7.196, -5.972, 9.881], [-2.355, -6.142, 8.797], [-5.495, -6.654, 8.797], [-1.178, -3.071, 8.797], [-4.318, -3.583, 8.797], [-7.458, -4.095, 8.797], [0.0, 0.0, 8.797], [-3.14, -0.512, 8.797], [-6.28, -1.024, 8.797], [-5.102, 2.047, 8.797], [-7.719, -2.218, 7.13], [-3.794, -7.337, 7.13], [-6.542, 0.853, 7.13], [-2.617, -4.266, 7.13], [-5.757, -4.777, 7.13], [-8.897, -5.289, 7.13], [-1.439, -1.194, 7.13], [-4.579, -1.706, 7.13], [-3.402, 1.365, 7.13]]}}, {"contact_thickness": "2 layers", "contact_strains": [0.0089, -0.0171], "area_A2": 97.64, "weight": 0.559, "values": {"electron_barrier_eV": 1.536, "hole_barrier_eV": 0.863, "work_function_of_slab_underside_eV": 4.601, "vacuum_level_change_on_adding_sheet_eV": 0.106, "rigid_work_of_separation_J_per_m2": 0.277, "spacing_between_outer_planes_A": 3.2}, "largest_force_eV_per_A": 0.026, "structure_from_learned_potential": {"cell_A": [[7.065, 4.607, 0.0], [-7.065, 9.213, 0.0], [0.0, 0.0, 34.272]], "symbols": ["Ge", "Ge", "S", "S", "Ge", "Ge", "S", "S", "Ge", "Ge", "S", "S", "Ge", "Ge", "S", "S", "Ge", "Ge", "S", "S", "Ge", "Ge", "S", "S", "Cl", "Cl", "Cl", "Cl", "Cl", "Cl", "Cl", "Cl", "Cl", "Cl", "Cl", "Ti", "Ti", "Ti", "Ti", "Ti", "Ti", "Ti", "Ti", "Ti", "Ti", "Ti", "C", "C", "C", "C", "C", "C", "C", "C", "C", "C", "C", "Ti", "Ti", "Ti", "Ti", "Ti", "Ti", "Ti", "Ti", "Ti", "Ti", "Ti", "Cl", "Cl", "Cl", "Cl", "Cl", "Cl", "Cl", "Cl", "Cl", "Cl", "Cl", "Cl", "Cl", "Cl", "Cl", "Cl", "Cl", "Cl", "Cl", "Cl", "Cl", "Cl", "Ti", "Ti", "Ti", "Ti", "Ti", "Ti", "Ti", "Ti", "Ti", "Ti", "Ti", "C", "C", "C", "C", "C", "C", "C", "C", "C", "C", "C", "Ti", "Ti", "Ti", "Ti", "Ti", "Ti", "Ti", "Ti", "Ti", "Ti", "Ti", "Cl", "Cl", "Cl", "Cl", "Cl", "Cl", "Cl", "Cl", "Cl", "Cl", "Cl"], "positions_A": [[-6.868, 16.024, 24.648], [-5.109, 18.339, 27.252], [-6.873, 16.724, 26.948], [-5.112, 19.024, 24.945], [-6.881, 20.646, 24.66], [-5.11, 22.939, 27.272], [-6.876, 21.324, 26.966], [-5.112, 23.619, 24.964], [-3.348, 11.421, 24.658], [-1.58, 13.724, 27.27], [-3.344, 12.109, 26.961], [-1.576, 14.4, 24.961], [-3.337, 16.016, 24.65], [-1.579, 18.337, 27.256], [-3.343, 16.723, 26.948], [-1.576, 19.016, 24.949], [-3.341, 20.643, 24.656], [-1.574, 22.945, 27.258], [-3.34, 21.328, 26.96], [-1.579, 23.625, 24.95], [0.191, 16.02, 24.657], [1.954, 18.331, 27.265], [0.187, 16.719, 26.956], [1.958, 19.008, 24.956], [3.841, 5.049, 21.352], [1.916, 2.537, 21.347], [-0.008, 0.026, 21.352], [2.551, 7.985, 21.342], [0.629, 5.466, 21.35], [-1.302, 2.957, 21.347], [1.28, 10.911, 21.34], [-0.655, 8.406, 21.343], [-2.579, 5.884, 21.342], [-1.931, 11.332, 21.343], [-3.862, 8.823, 21.347], [5.561, 5.738, 19.68], [3.635, 3.226, 19.677], [-5.356, 9.926, 19.678], [-2.791, 4.061, 19.674], [2.349, 6.157, 19.678], [0.421, 3.643, 19.677], [-4.07, 6.997, 19.674], [1.064, 9.088, 19.672], [-0.86, 6.577, 19.676], [-0.216, 12.022, 19.675], [-2.145, 9.508, 19.674], [4.061, 6.852, 18.568], [2.135, 4.34, 18.57], [0.208, 1.828, 18.569], [2.778, 9.785, 18.565], [0.85, 7.271, 18.566], [-1.077, 4.758, 18.568], [-5.57, 8.111, 18.566], [-0.433, 10.206, 18.565], [-2.36, 7.692, 18.565], [5.348, 3.923, 18.569], [-3.644, 10.624, 18.567], [3.848, 5.038, 17.452], [1.921, 2.526, 17.452], [-0.005, 0.014, 17.452], [2.563, 7.969, 17.45], [0.636, 5.456, 17.452], [-1.291, 2.943, 17.451], [1.28, 10.903, 17.449], [-0.648, 8.389, 17.449], [-2.574, 5.876, 17.45], [-1.932, 11.322, 17.45], [-3.859, 8.809, 17.45], [5.566, 5.724, 15.787], [3.64, 3.211, 15.787], [-5.352, 9.911, 15.787], [-2.783, 4.048, 15.787], [2.355, 6.142, 15.787], [0.428, 3.63, 15.787], [-4.068, 6.98, 15.787], [1.07, 9.074, 15.787], [-0.856, 6.561, 15.787], [-0.214, 12.005, 15.787], [-2.141, 9.493, 15.787], [3.854, 5.026, 12.567], [1.927, 2.513, 12.567], [0.0, 0.0, 12.567], [2.569, 7.957, 12.567], [0.642, 5.444, 12.567], [-1.284, 2.932, 12.567], [1.284, 10.889, 12.567], [-0.642, 8.376, 12.567], [-2.569, 5.863, 12.567], [-1.927, 11.307, 12.567], [-3.854, 8.795, 12.567], [5.566, 5.724, 10.897], [3.64, 3.211, 10.897], [-5.352, 9.911, 10.897], [-2.783, 4.048, 10.897], [2.355, 6.142, 10.897], [0.428, 3.63, 10.897], [-4.068, 6.98, 10.897], [1.07, 9.074, 10.897], [-0.856, 6.561, 10.897], [-0.214, 12.005, 10.897], [-2.141, 9.493, 10.897], [4.068, 6.84, 9.784], [2.141, 4.328, 9.784], [0.214, 1.815, 9.784], [2.783, 9.772, 9.784], [0.856, 7.259, 9.784], [-1.07, 4.746, 9.784], [-5.566, 8.097, 9.784], [-0.428, 10.191, 9.784], [-2.355, 7.678, 9.784], [5.352, 3.909, 9.784], [-3.64, 10.609, 9.784], [3.854, 5.026, 8.669], [1.927, 2.513, 8.669], [0.0, 0.0, 8.669], [2.569, 7.957, 8.669], [0.642, 5.444, 8.669], [-1.284, 2.932, 8.669], [1.284, 10.889, 8.669], [-0.642, 8.376, 8.669], [-2.569, 5.863, 8.669], [-1.927, 11.307, 8.669], [-3.854, 8.795, 8.669], [5.566, 5.724, 7.0], [3.64, 3.211, 7.0], [-5.352, 9.911, 7.0], [-2.783, 4.048, 7.0], [2.355, 6.142, 7.0], [0.428, 3.63, 7.0], [-4.068, 6.98, 7.0], [1.07, 9.074, 7.0], [-0.856, 6.561, 7.0], [-0.214, 12.005, 7.0], [-2.141, 9.493, 7.0]]}, "structure_after_dft": {"cell_A": [[7.065, 4.607, 0.0], [-7.065, 9.213, 0.0], [0.0, 0.0, 34.272]], "symbols": ["Ge", "Ge", "S", "S", "Ge", "Ge", "S", "S", "Ge", "Ge", "S", "S", "Ge", "Ge", "S", "S", "Ge", "Ge", "S", "S", "Ge", "Ge", "S", "S", "Cl", "Cl", "Cl", "Cl", "Cl", "Cl", "Cl", "Cl", "Cl", "Cl", "Cl", "Ti", "Ti", "Ti", "Ti", "Ti", "Ti", "Ti", "Ti", "Ti", "Ti", "Ti", "C", "C", "C", "C", "C", "C", "C", "C", "C", "C", "C", "Ti", "Ti", "Ti", "Ti", "Ti", "Ti", "Ti", "Ti", "Ti", "Ti", "Ti", "Cl", "Cl", "Cl", "Cl", "Cl", "Cl", "Cl", "Cl", "Cl", "Cl", "Cl", "Cl", "Cl", "Cl", "Cl", "Cl", "Cl", "Cl", "Cl", "Cl", "Cl", "Cl", "Ti", "Ti", "Ti", "Ti", "Ti", "Ti", "Ti", "Ti", "Ti", "Ti", "Ti", "C", "C", "C", "C", "C", "C", "C", "C", "C", "C", "C", "Ti", "Ti", "Ti", "Ti", "Ti", "Ti", "Ti", "Ti", "Ti", "Ti", "Ti", "Cl", "Cl", "Cl", "Cl", "Cl", "Cl", "Cl", "Cl", "Cl", "Cl", "Cl"], "positions_A": [[-6.87, 16.03, 24.496], [-5.112, 18.337, 27.066], [-6.878, 16.72, 26.8], [-5.117, 19.02, 24.754], [-6.89, 20.646, 24.504], [-5.115, 22.934, 27.079], [-6.882, 21.316, 26.814], [-5.115, 23.616, 24.766], [-3.356, 11.426, 24.504], [-1.582, 13.721, 27.083], [-3.349, 12.105, 26.813], [-1.576, 14.4, 24.77], [-3.336, 16.023, 24.495], [-1.579, 18.338, 27.07], [-3.345, 16.722, 26.798], [-1.577, 19.019, 24.758], [-3.348, 20.645, 24.5], [-1.582, 22.939, 27.07], [-3.347, 21.32, 26.808], [-1.587, 23.622, 24.757], [0.187, 16.024, 24.5], [1.952, 18.332, 27.079], [0.186, 16.719, 26.804], [1.959, 19.012, 24.766], [3.845, 5.048, 21.309], [1.921, 2.539, 21.3], [-0.004, 0.026, 21.309], [2.554, 7.986, 21.297], [0.632, 5.466, 21.301], [-1.298, 2.959, 21.3], [1.284, 10.913, 21.291], [-0.652, 8.406, 21.298], [-2.576, 5.885, 21.293], [-1.926, 11.334, 21.296], [-3.858, 8.823, 21.303], [5.561, 5.74, 19.631], [3.634, 3.228, 19.627], [-5.357, 9.928, 19.63], [-2.791, 4.063, 19.624], [2.349, 6.16, 19.629], [0.42, 3.645, 19.627], [-4.071, 7.0, 19.624], [1.064, 9.089, 19.623], [-0.861, 6.58, 19.625], [-0.217, 12.025, 19.625], [-2.145, 9.509, 19.626], [4.064, 6.852, 18.537], [2.137, 4.34, 18.538], [0.21, 1.827, 18.538], [2.78, 9.786, 18.534], [0.853, 7.271, 18.535], [-1.074, 4.759, 18.536], [-5.568, 8.111, 18.536], [-0.431, 10.205, 18.535], [-2.357, 7.692, 18.534], [5.349, 3.922, 18.538], [-3.643, 10.624, 18.537], [3.853, 5.034, 17.447], [1.926, 2.522, 17.447], [-0.001, 0.01, 17.447], [2.568, 7.966, 17.445], [0.642, 5.452, 17.446], [-1.286, 2.94, 17.446], [1.284, 10.899, 17.444], [-0.643, 8.386, 17.444], [-2.569, 5.872, 17.445], [-1.928, 11.318, 17.446], [-3.854, 8.805, 17.445], [5.566, 5.724, 15.773], [3.64, 3.211, 15.773], [-5.352, 9.911, 15.773], [-2.783, 4.048, 15.773], [2.355, 6.142, 15.773], [0.428, 3.63, 15.773], [-4.068, 6.98, 15.773], [1.07, 9.074, 15.773], [-0.856, 6.561, 15.773], [-0.214, 12.005, 15.773], [-2.141, 9.493, 15.773], [3.854, 5.026, 12.651], [1.927, 2.513, 12.651], [0.0, 0.0, 12.651], [2.569, 7.957, 12.651], [0.642, 5.444, 12.651], [-1.284, 2.932, 12.651], [1.284, 10.889, 12.651], [-0.642, 8.376, 12.651], [-2.569, 5.863, 12.651], [-1.927, 11.307, 12.651], [-3.854, 8.795, 12.651], [5.566, 5.724, 10.978], [3.64, 3.211, 10.978], [-5.352, 9.911, 10.978], [-2.783, 4.048, 10.978], [2.355, 6.142, 10.978], [0.428, 3.63, 10.978], [-4.068, 6.98, 10.978], [1.07, 9.074, 10.978], [-0.856, 6.561, 10.978], [-0.214, 12.005, 10.978], [-2.141, 9.493, 10.978], [4.068, 6.84, 9.887], [2.141, 4.328, 9.887], [0.214, 1.815, 9.887], [2.783, 9.772, 9.887], [0.856, 7.259, 9.887], [-1.07, 4.746, 9.887], [-5.566, 8.097, 9.887], [-0.428, 10.191, 9.887], [-2.355, 7.678, 9.887], [5.352, 3.909, 9.887], [-3.64, 10.609, 9.887], [3.854, 5.026, 8.797], [1.927, 2.513, 8.797], [0.0, 0.0, 8.797], [2.569, 7.957, 8.797], [0.642, 5.444, 8.797], [-1.284, 2.932, 8.797], [1.284, 10.889, 8.797], [-0.642, 8.376, 8.797], [-2.569, 5.863, 8.797], [-1.927, 11.307, 8.797], [-3.854, 8.795, 8.797], [5.566, 5.724, 7.123], [3.64, 3.211, 7.123], [-5.352, 9.911, 7.123], [-2.783, 4.048, 7.123], [2.355, 6.142, 7.123], [0.428, 3.63, 7.123], [-4.068, 6.98, 7.123], [1.07, 9.074, 7.123], [-0.856, 6.561, 7.123], [-0.214, 12.005, 7.123], [-2.141, 9.493, 7.123]]}}], "run_times": ["starting structure from the learned potential PET-MAD, 2 runs (110 to 134 atoms): 59 to 64 s each on 16 vCPUs (AMD EPYC).", "r²SCAN+rVV10 relaxation in our DFT code, 2 runs (110 to 134 atoms): 391 to 455 s each on 60 vCPUs (AMD EPYC).", "r²SCAN+rVV10 single point in our DFT code, 2 runs (110 to 134 atoms): 133 to 215 s each on 60 vCPUs (AMD EPYC).", "r²SCAN+rVV10 single points on the whole and its two parts in our DFT code, 2 runs (110 to 134 atoms): 92 to 105 s each on 60 vCPUs (AMD EPYC)."]}